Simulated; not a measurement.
{"formula": "LaBr3", "space_group": "P6_3/m", "property": "relaxed structure and ground state", "method": {"name": "optB86b-vdW", "program": "VASP 6.6.1", "in_general": "The crystal is relaxed with density functional theory in VASP, a plane-wave PAW code, using optB86b-vdW, a nonlocal van der Waals functional, with spin. DFT starts from a learned potential's guess (PET-MAD or PET-OMat) where that lies near the starting structure, and from the starting structure too where the guess goes far. A few collinear magnetic orders are tried wherever a moment survives, and the relaxation keeps the starting symmetry unless such an order lowers it. All this is at 0 K, for perfectly ordered crystals, without zero-point energy, spin–orbit coupling or a Hubbard U. VASP gives the energies, forces and stresses, and our own optimiser moves the atoms and the cell, with the stress corrected for the finite cutoff."}, "structure": {"cell": {"a": 7.926, "c": 4.504}, "sites": [["La", "2c", "1/3", "2/3", 0.25], ["Br", "6h", 0.3824, 0.0855, 0.25]], "relaxed_in": "optB86b-vdW", "starting_structure": "a measured one from the Crystallography Open Database", "before_relaxation": {"space_group": "P6_3/m", "cell": {"a": 7.965, "c": 4.512}, "sites": [["La", "2c", "1/3", "2/3", 0.25], ["Br", "6h", 0.3851, 0.0863, 0.25]]}}, "values": {"volume_Å3_per_atom": 30.63, "density_g_per_cm3": 5.13, "formation_energy_eV_per_atom": -2.072, "band_gap_eV": 3.01, "least_direct_gap_eV": 3.04, "magnetic_order": "none"}, "measured": ["Measured at an unlisted temperature: a = 7.965 Å and c = 4.512 Å (Krämer et al., Zeitschrift für anorganische und allgemeine Chemie 575, 61, 1989; COD 1540318). The relaxed volume is 1.1% smaller. In the measured cell, the relaxed fractional coordinates put every atom within 0.02 Å of its measured place."], "notes_on_the_results": {"notes": ["Relaxed LaBr₃: space group P6_3/m, 8 atoms in the primitive cell, 30.63 Å³ per atom, 5.13 g/cm³", "Neighbours: La has 9 Br (6 at 3.10 and 3 at 3.14 Å) [LaBr₉ tricapped trigonal prism]. Br has 3 La (2 at 3.10 and 1 at 3.14 Å).", "Formation energy: −2.072 eV per atom, from double hcp La (space group P6_3/mmc) and solid Br₂ (space group Cmce).", "Magnetism: no moments survive from a start with parallel spins.", "Band gap (optB86b-vdW): 3.01 eV, indirect, from Γ to A. The least direct gap is 3.04 eV, at Γ."]}, "run_times": {"this_calculation": ["VASP, optB86b-vdW single point, 2 runs (8 atoms): 68 s (112 k-points) and 2.3 min (36 k-points, spin-polarised, light settings) on 16 vCPUs (AMD EPYC).", "The learned potential PET-OMat, finite-difference Hessian to precondition DFT's relaxation (8 atoms): 8 s on 4 vCPUs (AMD EPYC).", "VASP, optB86b-vdW relaxation (8 atoms, 36 k-points, 4 steps): 2.3 min on 16 vCPUs (Intel Xeon).", "VASP, optB86b-vdW single point with band energies (8 atoms, 45 k-points, bands at 69 k-points): 82 s on 16 vCPUs (Intel Xeon).", "Together these used 1.9 vCPU-hours."]}}